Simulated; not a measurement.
{"formula": "Ba2AgF6", "space_group": "Cmce", "property": "electric field gradients and quadrupole couplings", "method": {"name": "r²SCAN", "program": "dft", "known_error": "In our tests on 74 crystals, none a known magnet or with a U, 83 quadrupole couplings lay typically 10% from the measured ones, but small ones can be far off, and in four salts with nearly degenerate d orbitals Fe's Mössbauer splittings were mostly 1.6 to 3 times too large."}, "notes": ["The gradients are for atoms at rest. Vzz is the tensor's principal value of largest size. A coupling is the size of eQVzz/h, for the isotope's tabulated quadrupole moment Q (Stone, IAEA, INDC(NDS)-0833, 2021). A site's number counts its element's sites in the structure's order.", "The gradients are those of the magnetic state, whose order, uneven filling of the orbitals or slight distortion can give a site a gradient or an asymmetry that the structure's symmetry forbids. Where it makes a site's atoms differ, the largest is given. An NQR line leaves out the hyperfine field of that order, which would split it.", "The remaining notes are on the crystal's structure and ground state.", "r²SCAN can choose the wrong magnetic order, or give one to a crystal that really has none."], "caution": "The crystal's structure or ground state is in some doubt; see the notes after the results.", "values": {"sites": {"Ag": {"Vzz_1e21_V_per_m2": -12.2, "asymmetry": 0.07}, "Ba": {"Vzz_1e21_V_per_m2": 4.74, "asymmetry": 0.51, "Vzz_axis": "at 35° to its shortest bond (to F)", "isotope": "137Ba", "quadrupole_coupling_size_MHz": 27.0, "highest_NQR_line_MHz": 14.1}, "F1": {"Vzz_1e21_V_per_m2": 9.3, "asymmetry": 0.04}, "F2": {"Vzz_1e21_V_per_m2": 0.45, "asymmetry": 0.01}, "F3": {"Vzz_1e21_V_per_m2": 9.38, "asymmetry": 0.14}}}, "structure": {"cell": {"a": 15.765, "b": 6.094, "c": 6.123}, "sites": [["Ag", "4a", 0, 0, 0], ["Ba", "8d", 0.344, 0, 0], ["F", "8d", 0.1311, 0, 0], ["F", "8e", 0.25, 0.2481, 0.25], ["F", "8f", 0, 0.1829, 0.6422]], "relaxed_in": "r²SCAN", "starting_structure": "a guess, made by putting other elements into another crystal's structure, and relaxing or resizing it with learned potentials"}, "ground_state": {"method": "r²SCAN", "program": "dft", "energy_above_hull_meV_per_atom": 14, "magnetic_order": "ferromagnetic", "kind_of_order_is_decided_in_this_method": false}, "notes_on_the_results": {"notes": ["The remaining notes are on the crystal's structure and ground state.", "The magnetic order is undecided, since the lowest states are too close to rank with confidence.", "Without a U, the gap in r²SCAN of a compound with moments on an open d shell can be several times too narrow."]}, "run_times": {"this_property": ["r²SCAN single point with electric field gradients (18 atoms, 288 k-points, spin-polarised): 34 s on 16 vCPUs (AMD EPYC)."]}}